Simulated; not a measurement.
{"formula": "V3CSe3", "space_group": "P2_1/m", "property": "orbital make-up of the electronic states", "method": {"name": "r²SCAN, with Löwdin's projections of the states", "program": "our DFT code", "known_error": "In our tests on 61 crystals, our DFT code and VASP agreed within 0.05 eV on a centre and 1 point on a share nine times in ten, but another choice of orbitals often changes a share by 10 to 60% of itself, and typically moves a centre by 0.1 eV, or by 0.3 for an early metal's d and 0.7 for a metal's p."}, "notes": ["Our DFT code projects the states on free atoms' orbitals, made orthogonal by Löwdin's method, and our own script averages over energy, so counts and shares are approximate.", "A shell's centre is the mean energy of the middle 80% of its filled states, over all its element's atoms, and its marks are the means around their 10% and 90% points. Its count includes its share of the bonds, so a formally empty shell has one too.", "Energies are from the Fermi level, and states are counted down to −17 eV. A shell may have gaps between its marks, so its centre is a mean and needn't be a level. Weight in a distant band can pull a mark far out, and the centre too.", "Densities of states are of both spins, and are converged to about 5%, except beside narrow peaks and in dips. Those at the Fermi level are averaged over about 0.1 eV, so beside a steep edge they take in its tail.", "The rest of the states lies in shells that aren't named, such as most elements' outer s, or in no orbital, as between the atoms. Most metals' empty p shells aren't projected on, so their neighbours' counts and shares take in part of that weight.", "These states are calculated without spin–orbit coupling, which would split Se 4p.", "The remaining notes are on the crystal's structure and ground state.", "r²SCAN can give a metal moments that are too large, or that the real one lacks, and can choose the wrong order."], "values": {"filled_shells": {"V 3d": {"electrons_per_atom": 3.8, "centre_eV": -2.6, "lower_mark_eV": -6.3, "upper_mark_eV": -0.5}, "C 2p": {"electrons_per_atom": 3.4, "centre_eV": -4.33, "lower_mark_eV": -5.9, "upper_mark_eV": -2.9}, "Se 4p": {"electrons_per_atom": 4.5, "centre_eV": -3.48, "lower_mark_eV": -5.6, "upper_mark_eV": -1.4}}, "states_at_the_fermi_level_per_eV_per_atom": 0.28, "mean_states_per_eV_per_atom_in_ranges_from_the_fermi_level": {"−1.5 to 0 eV": 0.51, "−0.3 to 0 eV": 0.33, "0 to 0.3 eV": 0.33, "0 to 1.5 eV": 0.8}, "shares_at_the_fermi_level_percent": {"V 3d": 86, "Se 4p": 11, "C 2p": 1, "the rest": 2}, "states_at_the_fermi_level_per_eV_per_atom_of_its_element": {"V 3d": 0.57, "C 2p": 0.018, "Se 4p": 0.069}}, "structure": {"cell": {"a": 6.959, "b": 3.289, "c": 10.132, "beta": 91.58}, "sites": [["V", "2e", 0.0891, 0.25, 0.4052], ["V", "2e", 0.1192, 0.25, 0.8004], ["V", "2e", 0.697, 0.25, 0.3836], ["C", "2e", 0.1101, 0.25, 0.607], ["Se", "2e", 0.1254, 0.25, 0.1476], ["Se", "2e", 0.6234, 0.25, 0.6179], ["Se", "2e", 0.6335, 0.25, 0.1424]], "relaxed_in": "r²SCAN", "starting_structure": "a calculated one from the Alexandria database"}, "ground_state": {"method": "r²SCAN", "program": "our DFT code", "energy_above_hull_meV_per_atom": 157, "magnetic_order": "antiferromagnetic"}, "notes_on_the_results": {"notes": ["Within 1.5 eV of the Fermi level the density of states, per eV and atom and averaged over about 0.1 eV, is highest (1.14) at +1.40 eV. Within 1.5 eV of the Fermi level it is lowest (0.28) at the Fermi level."]}, "run_times": {"this_property": ["Our DFT code, r²SCAN single point with density of states (28 atoms, 132 k-points, 720-point k-mesh for the density of states, spin-polarised): 6.5 min on 16 vCPUs (AMD EPYC)."]}}